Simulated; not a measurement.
{"formula": "Sr3Lu2O6", "space_group": "I4/mmm", "property": "electronic permittivity and Born charges", "method": {"name": "HSE06 perturbation theory, with the ions held, on the structure from r²SCAN", "program": "dft", "known_error": "In our tests of HSE06 on 19 crystals without moments, the electronic permittivity was typically 2% from the measured one, and at worst 35% too low."}, "notes": ["The indices and the reflectance, at normal incidence, hold well below the gap and above the vibrations, and the polarisability is by Clausius and Mossotti's relation. A single permittivity is a mean over directions, and the single index and the reflectance follow from the mean electronic permittivity. The principal indices are listed lowest first, and the birefringence is their spread.", "Tensors have x along a and y in the plane of a and b, and a Born tensor is that of the atom at its site's listed position, with a row for each direction of the field. An element's sites are numbered in the structure's order.", "The remaining notes are on the crystal's structure and ground state.", "The gap in r²SCAN is typically 20 to 30% too narrow, by our tests."], "caution": "Some of these results are doubtful; see the notes after them.", "values": {"electronic_permittivity": 3.46, "refractive_index": 1.86, "principal_refractive_indices": [1.853, 1.853, 1.875], "birefringence": 0.022, "reflectance_below_the_gap": 0.09, "electronic_polarisability_Å3_per_formula_unit": 19.3, "electronic_permittivity_tensor": [[3.43, 0, 0], [0, 3.43, 0], [0, 0, 3.51]], "born_charges_e": [{"site": "Sr1", "mean": 2.47, "tensor": [[2.29, 0, 0], [0, 2.29, 0], [0, 0, 2.83]]}, {"site": "Sr2", "mean": 2.45, "tensor": [[2.27, 0, 0], [0, 2.27, 0], [0, 0, 2.8]]}, {"site": "Lu", "mean": 3.31, "tensor": [[3.69, 0, 0], [0, 3.69, 0], [0, 0, 2.54]]}, {"site": "O1", "mean": -2.21, "tensor": [[-1.72, 0, 0], [0, -1.72, 0], [0, 0, -3.19]]}, {"site": "O2", "mean": -2.39, "tensor": [[-3.34, 0, 0], [0, -2.06, 0], [0, 0, -1.79]]}]}, "structure": {"cell": {"a": 4.215, "c": 20.238}, "sites": [["Sr", "2a", 0, 0, 0], ["Sr", "4e", 0, 0, 0.1819], ["Lu", "4e", 0, 0, 0.3996], ["O", "4e", 0, 0, 0.2982], ["O", "8g", 0, 0.5, 0.0806]], "relaxed_in": "r²SCAN", "starting_structure": "a guess, made by putting other elements into a structure that a learned potential had relaxed, and scaling its cell"}, "ground_state": {"method": "r²SCAN", "program": "dft", "energy_above_hull_meV_per_atom": 125, "magnetic_order": "none"}, "notes_on_the_results": {"notes": ["The structure's stability wasn't tested in HSE06. In r²SCAN a vibration at Γ is imaginary, at 56i cm⁻¹."]}, "run_times": {"this_property": ["HSE06 single point (11 atoms, 25 k-points): 9 s on 16 vCPUs (AMD EPYC).", "HSE06 DFPT permittivity and Born charges with their ground state (11 atoms, 25 k-points): 2.9 min on 16 vCPUs (Intel Xeon).", "Together these used 49 vCPU-minutes."]}}